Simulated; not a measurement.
{"film": "amorphous In–Ga–Zn oxide (In:Ga:Zn = 1:4:1)", "defect": "one added H", "method": "Plane-wave PAW DFT in VASP 6.6.1, with the potentials In_d, Ga_d_GW, Zn, O and H, at 450 eV, in a periodic amorphous cell of about 72 metal atoms, made self-consistent at the one k-point (¼, ¼, ¼). Each run begins with a rough one in PBEsol, which in a charged cell gives a BRMIX warning, as it starts from neutral atoms. Every run is a single point at a structure that r²SCAN relaxed in our DFT code, in a cell that a learned potential had quenched. A defect's structure is a minimum from a search about one site. It needn't be the lowest there, nor its charge the stable one. The cell has one defect for about 100 O, and a uniform background cancels any charge. Its O are matched to the perfect film's by the least movement, which also names any vacant site, and a distance from the defect is from the nearest of that site and its H. r²SCAN and LAK are meta-GGAs, and HSE06 is a screened hybrid. A quadrupole coupling, as NMR sees it, is C_Q = eQV_zz/h, where V_zz is the largest principal value in size of the electric field gradient at the nucleus, with the atoms at rest and no spin. η is that tensor's asymmetry, from 0 to 1, and near 1 the sign of C_Q means little. Q is 2.85783 for ²H, −25.58 for ¹⁷O, 772 for ¹¹⁵In, 107 for ⁷¹Ga and 122 for ⁶⁷Zn, in mb (Pyykkö, Mol. Phys. 116, 1328, 2018), the last good to 8%. The cores are frozen, so their polarisation is left out. The atoms described are any H, any hydroxyl's O, the nearest metal to any H on metal and, where electrons are trapped, the nearby metal or pair of metals whose spheres gain most s electrons in r²SCAN. Beside an H, those must also match the metals that hold the electrons in our DFT code. If that leaves no O or no metal, the most changed one is added, which is that within 4 Å whose 1s level the defect moves most, up or down. In, Ga and Zn count as bonded to O within 2.65, 2.35 and 2.5 Å, and to H within 2.45, 2.2 and 2.25, and H to O within 1.3.", "film's_making": "The film is modelled by 8 cubic, periodic and stoichiometric cells of 174 atoms, with no surface and no hydrogen of their own. A learned potential cooled each from a melt, at 10 K/ps from 1,900 to 700 K, at no pressure. r²SCAN relaxed the cells to zero pressure, though a cube keeps a shear stress of about 1 GPa, and aged them: it put a vacancy (neutral, and +2) or a proton at each O, or a hydride beside each metal atom, relaxed, undid that and relaxed again, and kept any form that was over 0.04 eV lower with no O–O or metal–metal bond. A wider search can still find lower ones. A sputtered or ALD film isn't made so, and its structure may differ.", "known_errors": "Against PySCF's r²SCAN with all electrons in 11 small molecules, the gradients at In, Ga and Zn were on average 10 to 12% too small with the usual potentials, and 2 to 4% with semicore ones, which free the next s and p shells. With either they were about 4% too small at O, and 3% too large at H. In four cells of amorphous InGaZnO₄, semicore potentials raised In's by 10%, Ga's by 9% and Zn's by 4%. No value here is corrected for that. In five defects' cells with the usual potentials, a cutoff of 600 eV or four k-points moved an element's in r²SCAN by under 1% on average. No larger cell was tried, and no second code has repeated a film.", "lab_check": "Against seven measured couplings of Zn, Ga and O in crystalline oxides and hydroxides, r²SCAN's median miss was 20%, which misses our bar of 15%, LAK's 20% and HSE06's 18%. r²SCAN's were 20 to 26% too small at three Ga, 43% at the one Zn, and up to 17% too large at three O. With semicore potentials, which we tried afterwards, its median miss was 18%. We found none at In or H, or in a film.", "series": "Quadrupole couplings: added H atoms in amorphous In–Ga–Zn oxide (In:Ga:Zn = 1:4:1)", "cell": {"name": "cell 8, site 169", "atoms_with_no_defect": "In12 Ga48 Zn12 O102", "side_Å": 12.8, "film's_density_g/cm³": 5.53}, "charge": "−1", "hydrogen_is": "a hydroxyl", "atoms_within_4_Å_of_the_defect_or_described_below,_by_their_numbers_in_this_cell,_xyz_in_Å": "H 174: 0.00 0.00 0.00; O 172: 0.82 0.56 0.04; O 131: -1.44 -0.85 -0.30; Ga 12: -0.66 -1.32 -1.90; In 10: 0.02 1.93 1.44; O 127: 1.21 -1.23 -1.69; Ga 58: 1.47 -1.97 0.01; O 83: 0.20 -2.04 1.40; Zn 67: -2.42 0.60 0.63; Ga 39: 2.05 0.49 -1.61; O 122: -1.46 2.25 -0.10; In 11: -0.74 1.61 -2.37; O 100: -1.51 0.75 2.45; Ga 42: -1.40 -2.61 0.60; O 95: 1.54 0.96 2.63; Ga 36: 2.91 0.44 1.49; O 169: 2.79 -1.47 1.20; O 171: 1.36 2.00 -2.38; O 149: 3.31 0.95 -0.28; O 109: -0.96 -3.09 -1.25; O 162: -2.61 -1.88 1.88; Ga 24: -2.50 -0.44 -3.46", "about_this_form": ["Its H is bonded as at charge +1, and metals nearby trap the two further electrons. Except in Ga-rich films with no In, such forms nearly always lie over their site's form at +1 in HSE06, even with the Fermi level at the conduction edge."], "nuclei": [{"nucleus": "²H of atom 174", "is": "a hydroxyl's H", "neighbours_(and_how_many_O_each_metal_has)": "nearest O at 0.993 and 1.70 Å; its O has Ga at 2.06 Å (5 O), In at 2.12 Å (5 O)", "C_Q_MHz": {"r²SCAN": 0.201, "LAK": 0.198, "HSE06": 0.202}, "η": {"r²SCAN": 0.15, "LAK": 0.15, "HSE06": 0.14}}, {"nucleus": "¹⁷O of atom 172", "is": "a hydroxyl's O", "neighbours_(and_how_many_O_each_metal_has)": "Ga at 2.06 Å (5 O), In at 2.12 Å (5 O); H at 0.993 Å", "from_the_defect_Å": 0.99, "in_the_perfect_film": "Ga at 1.99 Å (5 O), Ga at 2.00 Å (5 O), In at 2.11 Å (5 O)", "moved_from_there_Å": 0.31, "in_the_perfect_film_in_r²SCAN": {"C_Q_MHz": 3.4, "η": 0.81}, "C_Q_MHz": {"r²SCAN": -5.06, "LAK": -5.41, "HSE06": -5.0}, "η": {"r²SCAN": 0.83, "LAK": 0.71, "HSE06": 0.89}}, {"nucleus": "¹¹⁵In of atom 11", "is": "a metal with a share of the trapped electrons", "neighbours": "O at 2.09, 2.14, 2.31 and 2.47 Å; nearest metal Ga at 2.91 Å", "from_the_defect_Å": 2.96, "in_the_perfect_film": "O at 2.05, 2.09, 2.09, 2.20 and 2.39 Å; nearest metal Ga at 3.13 Å", "moved_from_there_Å": 0.54, "s_electrons_gained_in_r²SCAN": 0.12, "in_the_perfect_film_in_r²SCAN": {"C_Q_MHz": -197, "η": 0.47}, "C_Q_MHz": {"r²SCAN": 229, "LAK": 236, "HSE06": 245}, "η": {"r²SCAN": 0.37, "LAK": 0.47, "HSE06": 0.41}}, {"nucleus": "⁷¹Ga of atom 24", "is": "a metal with a share of the trapped electrons", "neighbours": "O at 1.88, 1.94, 1.96 and 2.03 Å; nearest metal Ga at 2.57 Å", "from_the_defect_Å": 4.29, "in_the_perfect_film": "O at 1.87, 1.87, 1.90, 1.94 and 2.09 Å; nearest metal Ga at 2.70 Å", "moved_from_there_Å": 0.14, "s_electrons_gained_in_r²SCAN": 0.05, "in_the_perfect_film_in_r²SCAN": {"C_Q_MHz": -11.3, "η": 0.39}, "C_Q_MHz": {"r²SCAN": 10.3, "LAK": 9.0, "HSE06": 10.2}, "η": {"r²SCAN": 0.4, "LAK": 0.47, "HSE06": 0.42}}], "other_atoms_within_4_Å": {"columns": "the atom (and its neighbours), its distance from the defect in Å, C_Q in MHz in the perfect film in r²SCAN, the same here in r²SCAN, LAK and HSE06, and η here in r²SCAN", "rows": ["O 131 (Ga2Zn, was InGa2) 1.70 4.58 3.41 3.18 3.52 0.71", "Ga 12 (4 O) 2.41 17.9 -16.2 -16.0 -17.1 0.09", "In 10 (5 O) 2.41 200 217 216 230 0.75", "O 127 (Ga3) 2.42 4.00 5.13 4.88 5.20 0.24", "Ga 58 (4 O, was 5 O) 2.46 13.3 15.7 15.8 16.2 0.59", "O 83 (InGa2, was In2Ga2) 2.48 3.99 4.91 4.59 5.11 0.18", "Zn 67 (4 O) 2.57 -27.2 -16.0 -16.2 -16.5 0.42", "Ga 39 (5 O) 2.66 -7.2 -12.7 -12.8 -13.4 0.83", "O 122 (In2Zn2) 2.68 2.08 2.04 1.91 2.14 0.60", "O 100 (In2Zn2) 2.97 1.93 2.55 2.33 2.71 0.64", "Ga 42 (5 O, was 4 O) 3.02 13.3 14.1 14.2 14.7 0.74", "O 95 (InGa2) 3.20 6.35 6.39 5.99 6.60 0.78", "Ga 36 (4 O) 3.30 13.9 13.9 -14.0 14.6 0.99", "O 169 (InGa2Zn) 3.38 1.73 -2.45 -2.38 -2.50 0.82", "O 171 (InGaZn) 3.39 4.15 4.74 4.48 4.94 0.42", "O 149 (Ga3Zn) 3.46 -3.83 -3.51 -3.38 -3.62 0.50", "O 109 (Ga3Zn) 3.47 3.33 -1.12 -1.11 -1.14 0.61", "O 162 (InGa2) 3.73 4.92 6.03 5.78 6.19 0.36"]}, "run_times": ["r²SCAN ground state, with core levels and field gradients, in VASP, 2 runs (174 to 175 atoms): 636 to 799 s each on 16 vCPUs (AMD EPYC, Intel Xeon).", "LAK ground state, with core levels and field gradients, in VASP (175 atoms): 699 s on 16 vCPUs (Intel Xeon).", "HSE06 ground state, with core levels and field gradients, in VASP (175 atoms): 4,277 s on 16 vCPUs (Intel Xeon)."]}